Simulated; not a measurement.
{"formula": "La4TiO4Se4", "space_group": "C2/m", "property": "Seebeck coefficient against doping and temperature", "of": {"carriers": "electrons"}, "method": {"name": "Boltzmann equation at a constant relaxation time, on r²SCAN's bands with spin–orbit coupling", "program": "The DFT code and BoltzTraP2 26.3.1", "known_error": "In our tests on 18 doped crystals with gaps under 1 eV in r²SCAN, it missed 76 measured coefficients by 24 μV/K in the median, and nine in ten by under 100. Our checks add no k-points between the lines that a note describes, so a value can occasionally be off by several times what they show, above all where many bands cross near an edge, as in a supercell."}, "notes": ["Each mass is that of one parabolic band with as many electrons and the same conductivity or Seebeck coefficient. Those are of the electrons alone, and count the undoped crystal's own among them.", "While one sign of carrier conducts, the coefficient depends on how the relaxation time changes with energy, and not on its length. The second set of values has scattering in proportion to the density of states, which in doped crystals missed measurements by more, nearly always falling short, and sometimes had the wrong sign.", "The highest power factor is sought among the dopings of 10¹⁷ to 10²¹ per cm³ that give the coefficient the carriers' own sign, and leave the Fermi level within 0.5 eV of the gap.", "Doping only moves the Fermi level in the static crystal's bands, which is crude at 10²¹ per cm³. Phonon drag and polarons are left out, and whether the crystal can be so doped or so heated isn't calculated."], "caution": "Some of these results are doubtful; see the notes after them.", "structure": {"cell": {"a": 16.536, "b": 3.924, "c": 10.017, "beta": 117.81}, "sites": [["La", "4i", 0.2245, 0, 0.3222], ["La", "4i", 0.4762, 0, 0.6724], ["Ti", "2a", 0, 0, 0], ["O", "4i", 0.0497, 0, 0.2126], ["O", "4i", 0.3176, 0, 0.5914], ["Se", "4i", 0.1154, 0, 0.6292], ["Se", "4i", 0.3854, 0, 0.9823]], "relaxed_in": "r²SCAN", "starting_structure": "a calculated one, made by putting other elements into a structure from the Materials Project or the Crystallography Open Database and relaxing it with the learned potential PET-OMat"}, "values": {"net_doping_per_cm3": [1e+18, 1e+19, 1e+20, 1e+21], "seebeck_coefficient_microvolt_per_K": {"300 K": [-609, -411, -212, -12], "600 K": [null, -447, -246, -29], "900 K": [null, null, -262, -44]}, "seebeck_coefficient_with_scattering_by_density_of_states_microvolt_per_K": {"300 K": [-615, -418, -229, -20], "600 K": [null, null, -268, -39], "900 K": [null, null, null, -50]}, "seebeck_coefficient_by_axis_microvolt_per_K": {"best conducting": {"300 K": [-612, -413, -214, -12], "600 K": [null, -448, -247, -29], "900 K": [null, null, -263, -44]}, "second": {"300 K": [-538, -340, null, null], "600 K": [null, null, null, null], "900 K": [null, null, null, null]}, "third": {"300 K": [null, null, null, null], "600 K": [null, null, null, null], "900 K": [null, null, null, null]}}, "conductivity_over_relaxation_time_1e18_per_ohm_m_s": {"300 K": [0.033, 0.33, 3.3, 23], "600 K": [null, 0.3, 2.9, 21], "900 K": [null, null, 2.6, 19]}, "conductivity_over_relaxation_time_by_axis_1e18_per_ohm_m_s": {"best conducting": {"300 K": [0.096, 0.96, 9.5, 68], "600 K": [0.09, 0.87, 8.6, 63], "900 K": [null, 0.9, 7.7, 57]}, "second": {"300 K": [0.003, 0.029, 0.24, null], "600 K": [null, null, null, null], "900 K": [null, null, null, null]}, "third": {"300 K": [null, null, null, null], "600 K": [null, null, null, null], "900 K": [null, null, null, null]}}, "undoped_seebeck_coefficient_microvolt_per_K": {"600 K": null, "900 K": null}, "undoped_seebeck_coefficient_with_scattering_by_density_of_states_microvolt_per_K": {"600 K": null, "900 K": null}, "undoped_seebeck_coefficient_by_axis_microvolt_per_K": {"best conducting": {"600 K": null, "900 K": null}, "second": {"600 K": null, "900 K": null}, "third": {"600 K": null, "900 K": null}}, "undoped_conductivity_over_relaxation_time_1e18_per_ohm_m_s": {"600 K": null, "900 K": null}, "undoped_conductivity_over_relaxation_time_by_axis_1e18_per_ohm_m_s": {"best conducting": {"600 K": null, "900 K": null}, "second": {"600 K": null, "900 K": null}, "third": {"600 K": null, "900 K": null}}, "undoped_carriers_of_each_sign_per_cm3": {"600 K": 1.8e+17, "900 K": 3.9e+18}, "fermi_level_above_the_conduction_band_bottom_eV": {"300 K": [-0.12, -0.06, 0.0, 0.19], "600 K": [-0.29, -0.17, -0.05, 0.19], "900 K": [-0.35, -0.28, -0.1, 0.19]}, "conductivity_mass_in_electron_masses": {"300 K": [0.85, 0.85, 0.87, 1.2], "600 K": [null, 0.95, 0.97, 1.3], "900 K": [null, null, 1.1, 1.5]}, "seebeck_mass_in_electron_masses": {"300 K": [2.5, 2.4, 2.3, null], "600 K": [null, 1.6, 1.5, 0.49], "900 K": [null, null, 1.2, 0.49]}, "highest_power_factor_over_relaxation_time_1e10_W_per_m_K2_s": {"300 K": 15, "600 K": null, "900 K": null}, "doping_at_that_power_factor_per_cm3": {"300 K": 1e+20, "600 K": null, "900 K": null}, "seebeck_coefficient_at_that_power_factor_microvolt_per_K": {"300 K": -181, "600 K": null, "900 K": null}, "gap_of_these_bands_eV": 0.78}, "ground_state": {"method": "r²SCAN", "program": "dft", "energy_above_hull_meV_per_atom": 17, "magnetic_order": "none"}, "notes_on_the_results": {"notes": ["The undoped crystal's own electrons and holes change the coefficient by 10 μV/K or more up to 10¹⁸ per cm³ at 600 K and up to 10¹⁹ at 900 K, and the second set's often at heavier doping and lower temperature too. Those values hang on the gap, and on giving electrons and holes the same relaxation time. r²SCAN usually makes a gap too narrow. HSE06 gives these bands a gap of 1.42 eV.", "The bands have a gap of 0.78 eV, against a gap of 0.83 eV without spin–orbit coupling. r²SCAN puts empty f bands too low and filled ones too high, so these results would be unreliable if the narrow f bands of La lay near a band edge, which this calculation doesn't tell.", "Within 0.3 eV of their bottom, the conduction bands have minima at Γ (one valley).", "The sums count the calculated bands' states within 1.2 eV of the band edges, with BoltzTraP2's limit on the Fermi function's argument (fd._FD_XMAX) set to 60. For the second set, our script finds the mean squared velocity at each energy in bins of 0.005 meV, on up to eight randomly shifted k-meshes.", "BoltzTraP2 interpolated the bands from 2,999 k-points that symmetry leaves distinct, and misses further points near the edges by about 1 meV. The crystal's lattice planes lie up to 8.9 Å apart, so each k-point near a band edge was put on a line of 16 across the zone, at right angles to those planes. As a check, the sums were repeated with lines of half as many, and with a Fourier series that is smoother from one line to the next, each time with other random shifts. That changes the given tables of Seebeck coefficients and conductivities by 5% or less, with a coefficient's size taken as at least 86 μV/K and at most 500. Any that it changes by over 5%, or doesn't give, is null, as is an axis's coefficient wherever its conductivity is. So is any mass or power factor that rests on one, or itself changes by over 10%, or whose best doping isn't settled.", "The undoped values hang on the gap, and the coefficient above all on the assumption that electrons and holes have the same relaxation time. At 300 K so few carriers cross the gap that they aren't given.", "The values without an axis are for grains of all orientations side by side. In so low a symmetry the axes are the conductivity's principal ones, which are found anew at each doping and temperature. It can conduct under 5% as well along the second and along the third as it does at best, so the coefficient there is of little use, and a few carriers of the other sign can set it.", "The remaining notes are on the crystal's structure and ground state.", "At its size, the gap in r²SCAN is typically 20 to 40% too narrow, by our tests, and can be under half the real one."]}, "run_times": {"this_property": ["r²SCAN+SOC single point with band energies, 3 runs (13 atoms, 81 k-points): from 30 s (bands at 43 k-points) to 2.6 min (bands at 256 k-points) on 16 vCPUs (AMD EPYC), summing to 4.1 min.", "r²SCAN+SOC single point with band energies, 11 runs (13 atoms, 81 k-points): from 92 s (bands at 237 k-points) to 11 min (bands at 236 k-points) on 16 vCPUs (Intel Xeon), summing to 56 min.", "BoltzTraP2, band interpolation and Boltzmann transport, 3 runs (13 atoms, 10 bands): from 17 s (1,507 irreducible k-points) to 64 s (2,999 irreducible k-points) on 4 vCPUs (AMD EPYC), summing to 2.2 min.", "BoltzTraP2, band interpolation and search for valleys (13 atoms, 10 bands, 401 irreducible k-points): 4 s on 4 vCPUs (Intel Xeon).", "Together these used 16 vCPU-hours."]}}